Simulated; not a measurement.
{"formula": "Tl4La3YS8", "space_group": "R-3m", "property": "band gap", "method": {"name": "HSE06, without phonons or spin–orbit coupling, but for the values that name the coupling", "program": "dft", "known_error": "In our tests on 150 semiconductors to which it gave 1 to 4 eV, HSE06 missed the measured gap by 0.3 eV on average, and was up to about 1 eV too narrow in ionic ones."}, "notes": ["Whether the gap is direct is left open, since the calculated cell is nearly 4 copies of a smaller one, whose bands it folds together.", "The change that spin–orbit coupling makes to the gap is from HSE06 made self-consistent with it."], "structure": {"cell": {"a": 8.378, "c": 22.166}, "sites": [["Tl", "3a", 0, 0, 0], ["Tl", "9e", 0.5, 0, 0], ["La", "9d", 0.5, 0, 0.5], ["Y", "3b", 0, 0, 0.5], ["S", "6c", 0, 0, 0.2366], ["S", "18h", 0.1608, 0.8392, 0.5683]], "relaxed_in": "r²SCAN+rVV10", "starting_structure": "a calculated one from the Alexandria database"}, "values": {"band_gap_eV": 2.35, "gap_type": null, "least_direct_gap_eV": null, "band_gap_with_spin_orbit_eV": 2.34}, "ground_state": {"method": "r²SCAN+rVV10", "program": "dft", "energy_above_hull_meV_per_atom": 17, "band_gap_eV": 1.99, "band_gap_with_spin_orbit_eV": 1.96, "magnetic_order": "none"}, "run_times": {"this_property": ["HSE06 single point with band energies (16 atoms, 25 k-points, bands at 3 k-points): 18 s on 16 vCPUs (AMD EPYC).", "HSE06 single point (16 atoms, 2×2×2 k-mesh): 5 s on 16 vCPUs (AMD EPYC).", "HSE06+SOC single point (16 atoms, 2×2×2 k-mesh): 80 s on 16 vCPUs (Intel Xeon).", "Together these used 27 vCPU-minutes."]}}